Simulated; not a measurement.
{"material": "amorphous Al₃₈Si₂₈Sr₂₀Hf₁₄ oxynitride with 22% N", "nominal_atomic_percent": {"Al": 15.51, "Hf": 5.71, "N": 13.02, "O": 46.17, "Si": 11.43, "Sr": 8.16}, "how_its_cells_were_made": "The learned potential PET-MAD-S 1.6 cooled 6 melts of about 100 atoms (starting temperature 4100 to 4300 K) at 90 to 95 K/ps, with its pressure corrected to DFT's, to 45% of their starting temperature, and then to 300 K in a few ps. VASP, in r²SCAN+rVV10 without spin, then relaxed each glass's atoms and volume at 0 K. Springs kept the hot anions from pairing. So fast a quench leaves more disorder than a real glass has, and the composition may really crystallise or unmix.", "cell": "Number 2 of 6. One cell's values scatter about the glass's.", "atoms_in_the_cell": {"Al": 15, "Hf": 5, "N": 13, "O": 45, "Si": 12, "Sr": 8}, "structure": {"method": "A learned potential's quench, last relaxed in r²SCAN+rVV10 by our DFT code.", "cubic_cell_side_angstrom": 11.067, "positions_angstrom": {"Al": [[5.63, 5.13, 7.8], [9.75, 4.24, 3.59], [4.34, 10.0, 1.49], [7.35, 6.82, 0.66], [3.42, 1.94, 5.02], [5.92, 0.66, 5.93], [6.48, 9.47, 10.53], [2.74, 5.1, 0.24], [8.46, 1.98, 9.75], [4.16, 6.21, 5.85], [2.69, 10.57, 3.4], [9.04, 0.12, 4.23], [4.89, 9.13, 4.82], [0.66, 5.54, 2.56], [6.26, 1.28, 0.64]], "Hf": [[8.78, 7.46, 3.46], [8.65, 5.43, 8.89], [3.13, 3.31, 8.36], [1.68, 7.91, 4.54], [3.2, 2.66, 1.49]], "N": [[6.66, 1.88, 10.07], [9.82, 0.2, 2.57], [2.88, 2.9, 3.52], [3.21, 6.52, 10.25], [3.65, 7.87, 5.21], [6.49, 0.92, 7.6], [0.54, 4.29, 4.12], [9.11, 9.34, 4.54], [2.95, 0.1, 1.66], [3.97, 5.96, 7.61], [3.89, 1.31, 8.73], [1.06, 9.66, 3.59], [5.17, 3.45, 8.19]], "O": [[0.46, 10.17, 0.93], [7.53, 1.52, 1.88], [5.67, 6.44, 0.29], [10.5, 8.7, 8.32], [1.97, 10.62, 7.64], [2.55, 0.48, 4.8], [1.2, 1.78, 1.07], [1.75, 4.83, 8.71], [5.03, 2.09, 1.54], [3.18, 5.31, 4.72], [9.69, 2.9, 2.44], [9.98, 1.15, 5.29], [7.27, 6.68, 2.45], [9.47, 1.57, 0.09], [9.07, 0.91, 8.37], [0.37, 7.67, 6.03], [8.15, 4.17, 4.4], [5.16, 8.56, 9.74], [2.48, 3.16, 6.05], [6.54, 8.52, 4.83], [5.7, 10.64, 0.58], [1.71, 7.41, 8.16], [6.85, 6.07, 8.55], [2.89, 3.46, 10.57], [10.35, 6.1, 8.05], [4.93, 10.32, 6.04], [9.2, 3.52, 9.28], [9.97, 5.85, 2.85], [8.46, 6.58, 5.24], [1.73, 6.83, 2.97], [7.64, 10.15, 9.46], [3.75, 4.67, 1.62], [10.03, 8.46, 2.11], [1.11, 4.99, 0.97], [7.98, 9.81, 6.96], [4.33, 9.75, 3.27], [1.35, 2.04, 8.47], [8.67, 6.19, 10.74], [1.9, 0.05, 10.16], [6.01, 5.41, 5.83], [5.14, 1.96, 5.12], [8.29, 4.48, 6.94], [4.09, 8.34, 1.0], [7.29, 0.07, 4.86], [7.51, 8.53, 0.45]], "Si": [[2.18, 4.04, 4.59], [5.58, 1.88, 8.71], [7.71, 5.22, 5.64], [9.15, 1.52, 1.69], [7.75, 11.0, 8.09], [0.12, 7.42, 7.65], [2.66, 6.18, 8.67], [2.3, 0.69, 8.7], [4.54, 7.43, 10.76], [10.84, 9.83, 2.42], [1.61, 0.24, 0.65], [7.69, 9.52, 5.38]], "Sr": [[0.29, 3.32, 10.49], [6.16, 3.14, 3.34], [0.59, 1.7, 3.6], [10.21, 2.87, 7.01], [4.55, 6.61, 2.68], [3.77, 9.12, 7.76], [9.73, 8.84, 10.59], [10.89, 10.28, 6.59]]}}, "density": {"method": "The volume that VASP's r²SCAN+rVV10 gave after the learned potential's quench.", "known_error": "It was 4% from the measured density (root mean square) in 45 oxide glasses and dense films.", "g_per_cm3": 3.97}, "thermal_conductivity": {"method": "Calculated by the harmonic theory of Allen and Feldman, in r²SCAN+rVV10 without spin, by our plane-wave PAW DFT code. That relaxed the cell's atoms again at its volume, to 0.003 eV/Å, and found its force constants by perturbation theory, at 500 eV and Γ. They were interpolated to 4×4×4 wavevectors, with the long-ranged forces of the Born charges. A mode's diffusivity sums its couplings to the others by the heat flux, and we gave that sum's delta function a Gaussian's standard deviation of 1.4 meV, which is four spacings of the lower half of the modes. The modes have Bose–Einstein statistics, and the structure is frozen at every temperature. Anharmonicity, the long free paths of sound waves, any electrons' heat and a film's interfaces are left out.", "known_error": "It usually reads low, and it failed its check on films. For about 55 bulk oxide glasses at room temperature, it gave a median 0.8 of the measured value, and 0.65 to 1.1 for eight in ten. About a quarter of those were measured as diffusivities, which we multiplied by our own heat capacities. For 19 oxide and nitride films the median was 0.8 too, but that range was 0.5 to 1.6, and it predicted the changes between one laboratory's films no better than assuming none. In–Zn and In–Ga–Zn oxides read 0.45 to 0.75, and no oxide of Hf or Zr could be checked. Other temperatures are nearly unchecked, and the cold values can be much lower still, as Si₃N₄'s was at 100 K.", "at_300_k_w_per_m_k": 0.731, "along_x_y_and_z_at_300_k_w_per_m_k": [0.726, 0.677, 0.789], "by_temperature_w_per_m_k": {"100 K": 0.361, "150 K": 0.502, "200 K": 0.602, "250 K": 0.676, "300 K": 0.731, "400 K": 0.805, "500 K": 0.849, "600 K": 0.877}}, "dielectric_response": {"method": "Perturbation theory in r²SCAN+rVV10 by our DFT code, on a shifted 2×2×2 mesh, with the ions' part from the harmonic modes at Γ. One soft mode can dominate that part in a cell.", "known_error": "These weren't themselves checked against measurements. In 356 oxide cells both constants were a median 2% above those of a method in VASP, whose static constant erred by about 25% against measured oxides. That one was 1.6 to 1.8 times too high for five of nine films with much La or Zr, and only 0.4 to 0.6 of the four highest measured constants, those of Nb₂O₅, SrTa₂O₆, LaLuO₃ and a bismuth borate.", "electronic_dielectric_constant": 3.07, "static_dielectric_constant": 10.5, "mean_born_charges_e": {"Al": 2.58, "Hf": 4.13, "N": -2.27, "O": -1.94, "Si": 3.14, "Sr": 2.48}}, "run_times": ["r²SCAN+rVV10 relaxation, perturbation theory with a field and Allen–Feldman sums in our DFT code (98 atoms): 457 s on 16 vCPUs (AMD EPYC)."]}